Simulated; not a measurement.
{"formula": "Ba2Cu2Al3", "space_group": "C2/m", "property": "Bader charges", "method": {"name": "r²SCAN, with Bader's analysis of the density", "program": "our DFT code", "known_error": "In our tests on over 100 crystals, our DFT code's and VASP's mean charges of an element differed by 0.01 e in the median, and by about 0.3 e at most, in perchlorates, where our DFT code's match a calculation with all the electrons."}, "notes": ["Sites are numbered by element in the order of the structure's list, and are given only where an element's atoms differ by 0.05 e or more.", "A Bader charge is not an oxidation state: in a salt it's usually smaller, and in an alloy it also counts how the atoms share the space.", "Our own script averages the atoms' charges, and gives any maximum of the density on a bond between two like atoms of a non-metal or metalloid to those atoms.", "Electrons between the atoms, as in an electride, count as an atom's unless the density has a maximum there."], "structure": {"cell": {"a": 12.31, "b": 4.223, "c": 7.857, "beta": 126.64}, "sites": [["Ba", "4i", 0.3662, 0, 0.2365], ["Cu", "4i", 0.3811, 0, 0.7981], ["Al", "2a", 0, 0, 0], ["Al", "4i", 0.1617, 0, 0.4287]], "relaxed_in": "r²SCAN", "starting_structure": "a calculated one from the Alexandria database"}, "values": {"mean_charges_e": {"Ba": 1.01, "Cu": -1.57, "Al": 0.37}, "charges_of_unlike_sites_e": {"Al1": 0.56, "Al2": 0.28}, "mean_basin_volumes_Å3": {"Ba": 28.9, "Cu": 24.2, "Al": 19.2}}, "ground_state": {"method": "r²SCAN", "program": "our DFT code", "energy_above_hull_meV_per_atom": 52, "magnetic_order": "none"}, "run_times": {"this_property": ["Our DFT code, r²SCAN single point with Bader charges (7 atoms, 540 k-points): 10 s on 16 vCPUs (AMD EPYC)."]}}